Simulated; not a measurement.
{"formula": "VZn2In", "space_group": "P4/mmm", "property": "optical response and colour of a metal", "method": {"name": "r²SCAN", "program": "dft", "known_error": "In our tests on 21 metals, its reflectance near 633 nm missed the measured one by 4 percentage points in the median, but by 19 to 28 in copper, TiN and AuAl₂, and in an earlier test by 38 in VN."}, "notes": ["The spectrum is that of independent particles, without local fields or spin–orbit coupling. The free electrons' damping isn't calculated, but taken as 0.1 eV. The transitions between bands are smeared by 0.1 eV, and their lifetimes, which would smooth peaks and dips, are left out.", "A reflectance is a flat surface's at normal incidence, and the colour is that of its mirror reflection in daylight. They and ε are means over polarisations. The film is free-standing and has that mean ε, and the sunlight is AM1.5G. The sphere is far smaller than the wavelength, and a value for a range is a mean over photon energy. The dip is the lowest clear local minimum from 390 to 750 nm, and its place is only rough.", "These are the figures of the magnetic order that is given, and can change much with that order. The plasma energy and colour can be far off if the moments are false.", "The lowest plasmon is taken as the first energy at which ε₁ rises through zero with an ε₂ under 2, or under 5 if that zero is sharp. The strongest peak of energy loss can lie far higher. Over 8 eV ε₁ often grazes zero, so the plasmon can be many eV wide, and another zero could have counted. Its energy hasn't been tested against measurement.", "The remaining notes are on the crystal's structure and ground state.", "r²SCAN can give a metal moments that are too large, or that the real one lacks, and can choose the wrong order."], "values": {"unscreened_plasma_energy_of_free_electrons_eV": 3.09, "least_unscreened_plasma_energy_over_polarisations_eV": 2.84, "polarisation_of_plasmon_and_onset": "along c", "lowest_plasmon_eV": 13.48, "interband_onset_eV": null, "reflectance_percent": {"450 nm": 49, "550 nm": 52, "633 nm": 52, "650 nm": 52}, "permittivity_at_633_nm": {"ε1": 9.8, "ε2": 22}, "dip_in_reflectance": {"wavelength_nm": 410, "reflectance_percent": 49}, "interband_ε2": {"0.5 eV": 32, "0.75 eV": 28, "1 eV": 26, "1.25 eV": 24, "1.5 eV": 25, "2 eV": 23, "3 eV": 18, "5 eV": 13}, "colour_CIELAB": {"L*": 77, "a*": 0, "b*": 2, "C*": 2}, "sunlight_absorbed_by_an_opaque_piece_percent": 47, "daylight_through_a_10_nm_film_percent": 20, "width_of_hyperbolic_range_eV": 0.0, "absorption_of_a_small_sphere_in_water_um2_per_um3": {"400 to 700 nm": 11, "700 to 1350 nm": 4.2}, "mean_interband_ε2_from_800_to_2500_nm": 26}, "structure": {"cell": {"a": 4.02, "c": 3.95}, "sites": [["V", "1a", 0, 0, 0], ["Zn", "2e", 0, 0.5, 0.5], ["In", "1c", 0.5, 0.5, 0]], "relaxed_in": "r²SCAN", "starting_structure": "a calculated one from the Alexandria database"}, "ground_state": {"method": "r²SCAN", "program": "dft", "energy_above_hull_meV_per_atom": 80, "magnetic_order": "antiferromagnetic"}, "notes_on_the_results": {"notes": ["The free electrons' plasma energy is 3.09 eV (2.8 across c and 3.5 along c). The plasmon is given for light polarised along c, where the crystal conducts best. That polarisation's ε₁ first rises through zero at 0.91 eV, but with an ε₂ of 26 that is too damped to count as a plasmon. The lowest zero that is sharp, or has little loss, is the plasmon at 13.48 eV.", "For light polarised along c, the ε₂ of the transitions between bands is already over 1 at 0.3 eV, the lowest energy that is looked at, so no onset is given. A clear window, in which it stays under 1 just above the plasmon, is looked for only where the plasmon lies under 5 eV.", "At 633 nm, depending on the polarisation, it reflects 51% across c and 54% along c, a contrast of 3 points.", "The absorption of a small sphere of it in water has no strong, clear peak between 0.5 and 5 eV, but rises to 38 μm² per μm³ by 5 eV. The sphere's plasmon needs ε₁ near −3.5 and a small ε₂.", "From 0.46 eV to 0.91 eV, ε₁ is negative for one polarisation and positive for another, and that is the widest of several such stretches. But to count as hyperbolic it has to be larger in size than ε₂ in both, and no such range is 0.05 eV wide. Within that stretch it comes nearest at 0.80 eV, where ε is 16 + 22i across c and −13 + 35i along c."]}, "run_times": {"this_property": ["r²SCAN single point with independent-particle optics (8 atoms, 648 k-points, 324-point k-mesh for the optics, 100 bands, k·p interpolation between the k-points, spin-polarised): 1.9 min on 4 vCPUs (AMD EPYC)."]}}